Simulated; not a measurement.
{"step": "CH3O* → HCHO* + H*", "face": "HfSi(210)", "about": "Part of a network of reactions for the thermal atomic layer deposition of HfSi on itself. The slab was cut from the crystal at rev-vdW-DF2's lattice (a = 6.878, b = 3.778, c = 5.234 Å), and is 6.0 Å thick, with its lowest 42% of atoms held and Si outermost. In rev-vdW-DF2 it had the lowest surface energy of 39 endings of 9 low-index faces that aren't polar, each in its smallest cell, at chemical potentials midway between those of the film's equilibria with its two neighbouring solids. In rev-vdW-DF2's tests of this slab with Cl, CO and an adatom, a finer k-mesh than the energies' moved an energy of adsorption by up to 0.004 eV (0.2%), a wider cell (where the site was the same) by 0.009 eV (0.5%), and more held layers by 0.07 eV (4.1%), where the percentages are of those energies' mean size.", "method": "Plane-wave PAW DFT in our DFT code. rev-vdW-DF2 made the structures and vibrations, from starts that learned potentials proposed, and r²SCAN+rVV10, optB88-vdW and RPBE are single points on those structures. optB88-vdW is close kin to rev-vdW-DF2, so their agreement shows little, and RPBE has no dispersion, so it binds large fragments too weakly. A star marks what is adsorbed. Each fragment is alone in its cell on a clean face, where a film that grows is crowded and rough. Energies are electronic, with no zero-point energy unless they say so. The slab is Hf24Si24, with its lowest 20 atoms held, in a cell of 1.07 nm² by 22.5 Å, with a dipole correction. Its k-mesh is 2×2 shifted for structures and 3×3 for energies, which are extrapolated from a Gaussian smearing of 0.2 eV. Each energy had a search for lower electronic states. rev-vdW-DF2's also tested for a magnet, and the other methods have spin only where it found one. Wavenumbers are with the slab held still, so by the reduced mass the stretch of a bond to one of its atoms is too low, by up to about half where that atom is much the lighter. Reactants and products are each at their lowest found, and apart, from runs that aren't among those timed here. Atoms count as bonded within 1.22 times the sum of their covalent radii plus 0.1 Å, and hollows of different stacking aren't told apart.", "search": "The learned potential PET-MAD began 18 scans and 40 guesses with the bonds half made, and refined the lowest, which it also tried at 24 other places. Another learned potential climbed from 32 copies of the lowest tops. DFT tried 4 of the lowest paths, and a lower one may exist. Moves between sites and conformers are taken to be faster than the step. One calculator jumped between all these structures, which is the likely cause of any warning on its trajectory's energy.", "known_errors": ["Against 15 barriers of small molecules on Ru, Rh, Ir and NiAl, derived from measurements (three are those of functionals that match molecular beams, one of them RPBE), the mean absolute error was 0.41 eV (46% of the mean size) in rev-vdW-DF2, 0.50 (55%) in r²SCAN+rVV10, 0.35 (39%) in optB88-vdW and 0.16 (18%) in RPBE. On average rev-vdW-DF2 put the 7 from the gas 0.56 eV (77%) too low, the 5 splittings on the surface 0.29 eV (31%) too low and the 3 recombinations 0.28 eV (22%) too high. In rev-vdW-DF2, 29 differences between them of over 0.2 eV (0.87 on average) were 58% off, and 86% had the right sign. So rev-vdW-DF2 missed our pass mark (0.2 eV and 25%, with differences under 50% off and 85% right in sign). RPBE met it. Trends between faces are barely tested. No measured case had a halogen, a precursor or a large ligand, or was on Mo or a silicide.", "A random 162 steps were searched again on PET-MAD alone, about three times as hard and from another seed. In rev-vdW-DF2 its top was over 0.1 eV lower (about 14% of a typical barrier) in 24, and that much higher in 11. Only 10 of the lower ones were converged saddles that lead to the products, and those were at most 0.5 eV lower.", "As a test of the program alone, VASP made r²SCAN+rVV10 single points on the same structures for 1099 steps of smaller fragments without spin. Its barriers differed from our DFT code's by a mean 0.004 eV (0.6% of their mean size), and by at most 0.03."], "outcome": "The top is a saddle that was converged on DFT's forces, with a negative curvature along its mode. DFT relaxations from its two sides gave the structures before and after it. Those could stop at 0.05 eV/Å, so either may be a shelf and no true minimum.", "top_above_the_reactants_eV": {"rev-vdW-DF2": 1.4, "r²SCAN+rVV10": 1.48, "optB88-vdW": 1.49, "RPBE": 1.83, "range": "0.43 eV, 28% of their mean size (0.09 eV without RPBE)"}, "reaction_energy_eV": {"rev-vdW-DF2": 0.56, "r²SCAN+rVV10": 0.54, "optB88-vdW": 0.67, "RPBE": 0.94, "range": "0.40 eV, 59% of their mean size (0.13 eV without RPBE)", "signs": "agree"}, "rates": {"about": "By transition-state theory, at kT/h over the highest in free energy of the top and the two sides, with no tunnelling, diffusion or count of equivalent paths. Where two fragments meet, a constant is per site, and is to be multiplied by both coverages. The adsorbate's atoms vibrate harmonically on a rigid slab, with imaginary modes and those under 50 cm⁻¹ raised to that, which understates the entropy of what is loosely bound.", "°C": [200, 300, 400], "forward": {"rev-vdW-DF2_zero_point_change_to_the_top_eV": -0.19, "rev-vdW-DF2_prefactor_over_the_top_at_300_°C_per_s": "2.9e+11", "log10_rate_constant_per_s": {"rev-vdW-DF2": [-1.4, 0.8, 2.5], "r²SCAN+rVV10": [-2.3, 0.1, 1.8], "optB88-vdW": [-2.4, 0.0, 1.8], "RPBE": [-6.1, -3.0, -0.8], "range": [4.7, 3.8, 3.3], "range_without_RPBE": [1.0, 0.8, 0.7]}}, "backward": {"rev-vdW-DF2_zero_point_change_to_the_top_eV": -0.03, "rev-vdW-DF2_prefactor_over_the_top_at_300_°C_per_s": "1.6e+13", "log10_rate_constant_per_s": {"rev-vdW-DF2": [4.6, 6.1, 7.2], "r²SCAN+rVV10": [3.4, 5.2, 6.4], "optB88-vdW": [4.6, 6.2, 7.3], "RPBE": [4.0, 5.6, 6.8], "range": [1.2, 1.0, 0.9], "range_without_RPBE": [1.2, 1.0, 0.9]}}}, "in_rev-vdW-DF2": {"apart": {"CH3O*": "O to 1 Hf", "HCHO*": "C to 2 Hf and 1 Si; H to 1 Hf; O to 1 Hf", "H*": "H to 2 Hf"}, "along_the_path": {"before": {"eV_against_the_top_on_the_structures_mesh": -1.4, "parting_C1–H3_Å": 1.1, "bonded": "O to 1 Hf"}, "top": {"eV_against_the_top_on_the_structures_mesh": 0.0, "parting_C1–H3_Å": 1.71, "bonded": "C to 1 Hf; H to 2 Hf; O to 2 Hf"}, "after": {"eV_against_the_top_on_the_structures_mesh": -0.35, "parting_C1–H3_Å": 2.37, "bonded": "C to 1 Hf; H to 2 Hf; O to 2 Hf"}}, "at_the_top": {"bonds_to_the_slab_Å": {"C1–Hf(s)": [2.51], "H3–Hf(s)": [1.94, 2.23], "O5–Hf(s)": [2.0, 2.71]}, "own_bonds_Å": {"C1–H2": 1.1, "C1–H4": 1.1, "C1–O5": 1.36}, "bader_charge_e": -1.07, "bader_charges_e": {"C1": 0.34, "H2": 0.04, "H3": -0.31, "H4": 0.04, "O5": -1.17}, "work_function_eV": {"clean": 4.4, "with_it": 4.28}, "d_band_centre_of_the_bonded_atoms_when_clean_eV": 1.4, "largest_move_of_a_slab_atom_Å": 0.26, "wavenumbers_cm-1": "846i 128 164 230 334 391 513 666 946 1129 1165 1406 1496 2910 3004", "structure_Å": "C1 0.00 0.00 1.71; H2 -0.15 -0.76 2.49; H3 0.40 -1.33 0.72; H4 0.71 0.78 2.02; O5 -1.16 0.49 1.20; Hf(s) 0.71 -0.03 -0.69; Hf(s) 0.15 -3.22 -0.43; Hf(s) -2.21 1.33 -0.29"}}, "run_times": ["a search for a fragment's poses with the learned potential PET-MAD (53 atoms): 149 s on 16 vCPUs (Intel Xeon).", "a search for a step's saddles with the learned potential PET-MAD (53 atoms): 256 s on 16 vCPUs (Intel Xeon).", "rev-vdW-DF2 search for a saddle and its ends in our DFT code, with the learned potential PET-MAD choosing the steps, 2 runs (53 atoms): 1,129 to 1,488 s each on 16 vCPUs (Intel Xeon).", "rev-vdW-DF2 relaxation of a slab in our DFT code (48 atoms): 69 s on 16 vCPUs (Intel Xeon).", "rev-vdW-DF2 single point on a slab in our DFT code, with a search for lower electronic states, 3 runs (48 to 53 atoms): 25 to 370 s each on 16 vCPUs (Intel Xeon).", "r²SCAN+rVV10 single point on a slab in our DFT code, with a search for lower electronic states, 2 runs (48 to 53 atoms): 90 to 164 s each on 16 vCPUs (AMD EPYC).", "optB88-vdW single point on a slab in our DFT code, with a search for lower electronic states, 2 runs (48 to 53 atoms): 34 to 50 s each on 16 vCPUs (AMD EPYC).", "RPBE single point on a slab in our DFT code, with a search for lower electronic states, 2 runs (48 to 53 atoms): 24 to 33 s each on 16 vCPUs (AMD EPYC).", "searches for saddles and their ends with a learned potential, and not DFT (53 atoms): 27 s on one shared H100.", "rev-vdW-DF2 force constants of an adsorbate by finite differences in our DFT code (53 atoms): 336 s on 16 vCPUs (AMD EPYC)."]}